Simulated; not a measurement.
{"formula": "AgPdAuO4", "space_group": "Imma", "property": "effective masses", "method": {"name": "r²SCAN without spin–orbit coupling or phonons, as the bare bands' conductivity masses, averaged over each edge's carriers at 300 K", "program": "The DFT code and BoltzTraP2 26.3.1"}, "notes": ["A carrier's mass is the harmonic mean over directions.", "The distance to the next band is the least at one k-point, among the states within 0.1 eV of the edge.", "Spin–orbit coupling on its heavy atoms can change the masses markedly.", "Coordinates of k are in the reciprocal axes of the conventional cell.", "The remaining notes are on the crystal's structure and ground state.", "r²SCAN puts Cu's and Ag's filled d levels too high, so such a compound's gap is typically 0.8 to 1.5 eV too narrow, and can close."], "caution": "Some of these results are doubtful; see the notes after them.", "structure": {"cell": {"a": 5.939, "b": 6.083, "c": 10.34}, "sites": [["Ag", "4e", 0, 0.25, 0.6511], ["Pd", "4a", 0, 0, 0], ["Au", "4c", 0.25, 0.25, 0.25], ["O", "8h", 0, 0.0372, 0.1953], ["O", "8i", 0.2188, 0.25, 0.9858]], "relaxed_in": "r²SCAN", "starting_structure": "a calculated one from the Alexandria database"}, "values": {"electron_mass_mₑ": 3.6, "electron_masses_by_direction_mₑ": {"along b": 1.9, "along a": 5.2, "along c": 9.5}, "electron_density_of_states_mass_mₑ": 9.0, "effective_density_of_conduction_states_at_300_K_per_cm3": 6.7e+20, "conduction_bottom_at": "near k = (0.07, 0.53, 0)", "distance_to_the_next_conduction_band_eV": 0.24, "hole_mass_mₑ": 2.1, "hole_masses_by_direction_mₑ": {"along b": 1.5, "along a": 2.0, "along c": 3.5}, "hole_density_of_states_mass_mₑ": 3.4, "effective_density_of_valence_states_at_300_K_per_cm3": 1.6e+20, "valence_top_at": "near k = (0.14, 0, 0)", "distance_to_the_next_valence_band_eV": 0.14}, "ground_state": {"method": "r²SCAN", "program": "dft", "energy_above_hull_meV_per_atom": 100, "magnetic_order": "none"}, "notes_on_the_results": {"notes": ["HSE06 puts the conduction bottom near k = (0.4, 0.4, 0), so the electrons' masses may differ from these.", "The gap of these bands, 0.19 eV, is well under HSE06's with spin–orbit coupling, 1.15, so their edges may be other states than the real ones, or have other shapes."], "on_the_method": {"known_error": "We have no test on bands as narrow as its electrons', whose masses depend strongly on the functional, and whose real carriers often hop as small polarons."}}, "run_times": {"this_property": ["r²SCAN single point with band energies, 3 runs (14 atoms, 128 k-points): from 13 s (bands at 1 k-point) to 26 s (bands at 58 k-points) on 4 vCPUs (AMD EPYC), summing to 55 s.", "r²SCAN single point with band energies, 4 runs (14 atoms, 128 k-points): from 16 s (bands at 274 k-points) to 40 s (bands at 320 k-points) on 16 vCPUs (AMD EPYC), summing to 93 s.", "BoltzTraP2, band interpolation and Boltzmann transport (14 atoms, 5 bands, 583 irreducible k-points): 21 s on 4 vCPUs (AMD EPYC).", "Together these used 30 vCPU-minutes."]}}